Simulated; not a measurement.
{"formula": "BaRhPd2Ga4", "space_group": "R-3m", "property": "relaxed structure and formation energy", "method": {"name": "r²SCAN", "program": "dft", "known_error": "On alloys and other crystals with few anions or none in our tests, it missed measured formation enthalpies by 0.05 eV per atom and volumes by 1.5% on average. Its competing phases and elements may have used any of our builds. Put on one zero, their energies agreed within 0.13 meV per atom in nine of ten, but about one magnetic run in fifty ended in another state."}, "notes": ["A learned potential took the relaxation's first steps, and DFT finished it. No distortion of lower symmetry was looked for, except any that an order of spins or orbitals brings, so the crystal may be unstable against one.", "The hull is built from a list of measured and predicted phases of these elements, in the same method. Most of those were relaxed by a learned potential and then loosely by DFT, which in a few left the potential's cell as it was.", "In our tests the cohesive energies of 22 transition metals missed by 0.4 eV per atom on average, and a compound carries its elements' errors in proportion.", "The states at the Fermi level are averaged over about 0.1 eV.", "A label such as Ga1 counts that element's sites, in the structure's order.", "Our list of phases has no other structure of this formula, so none was compared."], "structure": {"cell": {"a": 4.264, "c": 29.45}, "sites": [["Ba", "3a", 0, 0, 0], ["Rh", "3b", 0, 0, 0.5], ["Pd", "6c", 0, 0, 0.2258], ["Ga", "6c", 0, 0, 0.1357], ["Ga", "6c", 0, 0, 0.4114]], "relaxed_in": "r²SCAN", "before_relaxation": {"source": "a calculated one from the Alexandria database", "space_group": "R-3m", "cell": {"a": 4.312, "c": 29.513}, "sites": [["Ba", "3a", 0, 0, 0], ["Rh", "3b", 0, 0, 0.5], ["Pd", "6c", 0, 0, 0.2267], ["Ga", "6c", 0, 0, 0.1352], ["Ga", "6c", 0, 0, 0.4102]]}}, "values": {"formation_energy_eV_per_atom": -0.642, "energy_above_hull_meV_per_atom": 53, "cohesive_energy_eV_per_atom": 4.02, "band_gap_eV": 0.0, "states_at_fermi_level_per_eV_per_atom": 0.44, "unenhanced_sommerfeld_coefficient_mJ_per_K2_per_mol_of_atoms": 1.04, "density_g_per_cm3": 7.86, "volume_Å3_per_atom": 19.32, "magnetic_order": "none", "dimensions_of_bonding": 3, "is_polar": false, "nearest_neighbours_Å": {"Pd–Ga": 2.6, "Rh–Ga": 2.61, "Ba–Ga": 3.37}, "neighbours": {"Ba": "6 Ga at 3.37 Å [octahedron, angles 79 to 101°]", "Rh": "8 Ga (2 at 2.61 and 6 at 2.63 Å) and 6 Pd at 3.02 Å", "Pd": "7 Ga (3 at 2.60, 3 at 2.61 and 1 at 2.65 Å) and 3 Rh at 3.02 Å", "Ga1": "4 Pd (3 at 2.60 and 1 at 2.65 Å), 3 Rh at 2.63 Å and 6 Ga (3 at 2.99 and 3 at 3.06 Å)", "Ga2": "1 Rh at 2.61 Å, 3 Pd at 2.61 Å, 3 Ga at 2.99 Å and 3 Ba at 3.37 Å"}, "lowest_mixture_of_other_formulas": [{"formula": "BaPd2Ga3", "space_group": "Cmcm", "share_of_atoms": 0.75, "formation_energy_eV_per_atom": -0.683, "structure_is_from": "Alexandria"}, {"formula": "RhGa", "space_group": "Pm-3m", "share_of_atoms": 0.25, "formation_energy_eV_per_atom": -0.727, "structure_is_from": "the Materials Project"}], "energy_above_that_mixture_meV_per_atom": 53}, "notes_on_the_results": {"notes": ["The formation energy is relative to bcc Ba, fcc Rh, fcc Pd (ferromagnetic in r²SCAN, unlike the real metal; the moments lower that metal by about 10 meV per Pd atom) and α-Ga.", "No lower state came from starting with parallel or opposed spins."]}, "run_times": {"relaxation_and_ground_state": ["The learned potential PET-MAD, first guess at the structure, which DFT may not use (8 atoms): 11 s on 4 vCPUs (AMD EPYC).", "r²SCAN single point, 6 runs (8 atoms): from 9 s (81 k-points, spin-polarised) to 15 s (256 k-points, spin-polarised, light settings) on 4 vCPUs (AMD EPYC), summing to 77 s.", "r²SCAN single point, 3 runs (16 atoms, 128 k-points, spin-polarised, light settings): 10 to 21 s each on 16 vCPUs (AMD EPYC), summing to 48 s.", "r²SCAN relaxation (8 atoms, 338 k-points, 5 steps): 8 s on 16 vCPUs (AMD EPYC).", "r²SCAN single point with band energies (8 atoms, 392 k-points, bands at 180 k-points): 11 s on 16 vCPUs (AMD EPYC).", "Together these used 24 vCPU-minutes."]}}